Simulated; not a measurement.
{"formula": "CaRh2Ga2", "space_group": "I4/mmm", "property": "Bader charges", "method": {"name": "r²SCAN, with Bader's analysis of the density", "program": "our DFT code", "known_error": "In our tests on over 100 crystals, our DFT code's and VASP's mean charges of an element differed by 0.01 e in the median, and by about 0.3 e at most, in perchlorates, where our DFT code's match a calculation with all the electrons."}, "notes": ["A Bader charge is not an oxidation state: in a salt it's usually smaller, and in an alloy it also counts how the atoms share the space.", "Our own script averages the atoms' charges, and gives any maximum of the density on a bond between two like atoms of a non-metal or metalloid to those atoms.", "Electrons between the atoms, as in an electride, count as an atom's unless the density has a maximum there."], "caution": "The crystal's structure or ground state is in some doubt; see the notes after the results.", "values": {"mean_charges_e": {"Ca": 1.46, "Rh": -0.83, "Ga": 0.1}, "mean_basin_volumes_Å3": {"Ca": 13.8, "Rh": 21.5, "Ga": 16.9}}, "structure": {"cell": {"a": 4.287, "c": 9.86}, "sites": [["Ca", "2a", 0, 0, 0], ["Rh", "4d", 0, 0.5, 0.25], ["Ga", "4e", 0, 0, 0.3681]], "relaxed_in": "r²SCAN", "starting_structure": "a calculated one from the Open Quantum Materials Database"}, "ground_state": {"method": "r²SCAN", "program": "our DFT code", "energy_above_hull_meV_per_atom": 0, "magnetic_order": "none"}, "notes_on_the_results": {"notes": ["The remaining notes are on the crystal's structure and ground state.", "Learned potentials relaxed some other structures of this formula and put them higher, and DFT didn't calculate them, so one may still be lower."]}, "run_times": {"this_property": ["Our DFT code, r²SCAN single point with Bader charges (5 atoms, 972 k-points): 16 s on 4 vCPUs (AMD EPYC)."]}}